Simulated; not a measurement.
{"formula": "Sr2Ca2CoFe3O12", "space_group": "Pm", "property": "magnetic ground state among collinear orders", "method": {"name": "r²SCAN+U (U = 2.3 eV on Co and 2.5 eV on Fe)", "program": "dft", "known_error": "On oxides and halides with a U in our tests, it told rightly whether a magnet has a net moment or is an antiferromagnet in 158 of 184, missed measured ordered moments by 0.3 μB on average, and gave an order to 10 of 11 that really have none. Its competing phases and elements may have used any of our builds. Put on one zero, their energies agreed within 0.13 meV per atom in nine of ten, but about one magnetic run in fifty ended in another state."}, "notes": ["The moments are spins alone, and a site's is that within a sphere whose radius is about 0.4 of its atom's shortest bond.", "A label such as Fe1 counts that element's sites, in the structure's order.", "The polarisation is averaged over about 0.1 eV."], "caution": "Some of these results are doubtful; see the notes after them.", "values": {"magnetic_order": "ferromagnetic", "kind_of_order_is_decided_in_this_method": true, "net_moment_μB_per_formula_unit": 15.0, "magnetisation_T": 0.79, "site_moments_μB": {"Co": 2.47, "Fe1": 3.29, "Fe2": 3.48, "Fe3": 3.56, "O3": 0.06, "O4": 0.1, "O7": 0.06, "O8": 0.1, "O9": 0.18, "O10": 0.04, "O11": 0.05, "O12": 0.17, "O13": 0.06, "O14": 0.08, "O15": 0.07, "O16": 0.06}, "spin_polarisation_at_fermi_level_percent": 100, "whole_band_gap_of_the_insulating_spin_eV": 0.73, "list_of_orders": [{"order": "parallel spins", "energy_meV_per_magnetic_atom": 0}, {"order": "spins opposed in none of the Co–Fe1 pairs at 3.78 Å, half of the Co–Fe3 pairs at 3.79 Å, half of the Fe1–Fe2 pairs at 3.79 Å, none of the Fe1–Fe1 pairs at 3.81 Å, none of the Fe2–Fe3 pairs at 3.85 Å and all of the Co–Fe2 pairs at 5.34 Å", "energy_meV_per_magnetic_atom": 6.9}, {"order": "spins opposed in none of the Co–Fe1 pairs at 3.78 Å, half of the Co–Fe3 pairs at 3.79 Å, half of the Fe1–Fe2 pairs at 3.79 Å, none of the Fe1–Fe1 pairs at 3.81 Å, none of the Fe2–Fe3 pairs at 3.85 Å and none of the Co–Fe2 pairs at 5.34 Å", "energy_meV_per_magnetic_atom": 12.4}, {"order": "Co opposed to Fe (spins opposed in all of the Co–Fe1 pairs at 3.78 Å, all of the Co–Fe3 pairs at 3.79 Å, none of the Fe1–Fe2 pairs at 3.79 Å, none of the Fe1–Fe1 pairs at 3.81 Å, none of the Fe2–Fe3 pairs at 3.85 Å and all of the Co–Fe2 pairs at 5.34 Å)", "energy_meV_per_magnetic_atom": 53}, {"order": "spins opposed in all of the Co–Fe1 pairs at 3.78 Å, all of the Co–Fe3 pairs at 3.79 Å, all of the Fe1–Fe2 pairs at 3.79 Å, all of the Fe1–Fe1 pairs at 3.81 Å, all of the Fe2–Fe3 pairs at 3.85 Å and none of the Co–Fe2 pairs at 5.34 Å", "energy_meV_per_magnetic_atom": 302}]}, "structure": {"cell": {"a": 7.577, "b": 7.63, "c": 7.663, "beta": 89.71}, "sites": [["Sr", "1a", 0.0074, 0, 0.0021], ["Sr", "1a", 0.5032, 0, 0.0048], ["Sr", "1b", 0, 0.5, 0], ["Sr", "1b", 0.4807, 0.5, 0.5032], ["Ca", "1a", -0.0067, 0, 0.503], ["Ca", "1a", 0.4831, 0, 0.5044], ["Ca", "1b", -0.0207, 0.5, 0.4961], ["Ca", "1b", 0.4928, 0.5, 0.0012], ["Co", "2c", 0.2438, 0.2505, 0.7489], ["Fe", "2c", 0.2435, 0.2508, 0.2547], ["Fe", "2c", 0.7435, 0.2494, 0.2543], ["Fe", "2c", 0.7439, 0.2496, 0.7507], ["O", "1a", 0.2257, 0, 0.707], ["O", "1a", 0.2224, 0, 0.2892], ["O", "1a", 0.7648, 0, 0.2329], ["O", "1a", 0.7599, 0, 0.7723], ["O", "1b", 0.2726, 0.5, 0.2204], ["O", "1b", 0.2712, 0.5, 0.7889], ["O", "1b", 0.7276, 0.5, 0.2756], ["O", "1b", 0.7357, 0.5, 0.7274], ["O", "2c", 0.0058, 0.264, 0.7663], ["O", "2c", 0.2166, 0.2874, 0.4934], ["O", "2c", 0.2618, 0.224, 1.0122], ["O", "2c", 0.4834, 0.2302, 0.7283], ["O", "2c", 0.4942, 0.2254, 0.2801], ["O", "2c", 0.7204, 0.2743, -0.0004], ["O", "2c", 0.7672, 0.227, 0.5051], ["O", "2c", 0.9928, 0.2698, 0.2372]], "relaxed_in": "r²SCAN+U (U = 2.3 eV on Co and 2.5 eV on Fe)", "starting_structure": "a calculated one from the Materials Project"}, "ground_state": {"method": "r²SCAN+U", "program": "dft", "energy_above_hull_meV_per_atom": 45}, "notes_on_the_results": {"notes": ["By their coarse meshes of k-points, the list's energies can be several meV off.", "The pairs that O bridges at over 140° are Co–O–Fe at 3.79 Å (159 to 170°) and 3.88 Å (166°); Fe–O–Fe at 3.80 Å (160 to 169°) and 3.86 Å (165°); and Co–O–Co at 3.81 Å (158°) and 3.82 Å (159°).", "This is the lowest state found from 44 collinear starts. The list's distances and energies, per Co or Fe atom, are from rougher runs with fewer k-points, on the structure relaxed from parallel spins. With the two compared states relaxed and with the full k-points, the best other state lies 5.3 meV per Co or Fe atom higher. The list leaves out further states, from +18.0 up.", "The electrons with a U may settle in several states, and this is the lowest that a search found in this cell.", "It is a half-metal, with its gap in the minority spin.", "The crystal comes out as a metal with its U, which suits insulators: a U favours moments, and an order of charges or orbitals that would open a gap can be missed."]}}